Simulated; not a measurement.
{"formula": "RbLuSe2", "space_group": "R-3m", "property": "spin–orbit splittings at the band edges", "method": {"name": "r²SCAN with spin–orbit coupling", "program": "dft", "known_error": "In our tests on 11 semiconductors with no atom heavier than tellurium, r²SCAN's split-off energies were typically 5% under the measured ones (in Carrier and Wei, arXiv:cond-mat/0403409), while its gaps are usually too narrow, and its spin splittings have had only one test against measurement (Sakano et al., arXiv:1205.3005)."}, "notes": ["The bands, and so the gap, were made self-consistent with spin–orbit coupling, with no atom moved.", "The crystal has an inversion, which with time reversal keeps every level twofold, so no band's spins are split.", "Coordinates of k are in the reciprocal axes of the conventional cell.", "The remaining notes are on the crystal's structure and ground state.", "The gap in r²SCAN+rVV10 is typically 20 to 30% too narrow, by our tests."], "caution": "Some of these results are doubtful; see the notes after them.", "values": {"r²SCAN_gap_without_the_coupling_eV": 2.3, "r²SCAN_gap_with_the_coupling_eV": 2.14, "valence_top_at": "Γ", "conduction_bottom_at": "zone-boundary point k = (0, 0.5, 1)", "valence_spin_splitting_meV": 0, "valence_spin_splitting_coefficient_α_eV_Å": 0, "conduction_spin_splitting_meV": 0, "conduction_spin_splitting_coefficient_α_eV_Å": 0}, "structure": {"cell": {"a": 4.113, "c": 23.645}, "sites": [["Rb", "3a", 0, 0, 0], ["Lu", "3b", 0, 0, 0.5], ["Se", "6c", 0, 0, 0.2314]], "relaxed_in": "r²SCAN+rVV10", "starting_structure": "a measured one from the Crystallography Open Database"}, "ground_state": {"method": "r²SCAN+rVV10", "program": "dft", "energy_above_hull_meV_per_atom": 0, "magnetic_order": "none"}, "notes_on_the_results": {"notes": ["Without the coupling, the valence edge at Γ has three levels within 362 meV. With it, the second pair of levels there lies 194 meV lower than the first, and the third 630 meV lower. The closest fit to one threefold level has a split-off energy of 423 meV. That doesn't count as a value, since levels so far apart may be unrelated, and fit by chance.", "Without the coupling, the conduction edge isn't a threefold level that lies clear of the other bands, so it gets no split-off energy."]}, "run_times": {"this_property": ["r²SCAN single point, 2 runs (4 atoms): 4 s (100 k-points) and 7 s (392 k-points) on 4 vCPUs (AMD EPYC).", "r²SCAN single point with band energies, 2 runs (4 atoms, 100 k-points): 6 s (bands at 20 k-points) and 7 s (bands at 68 k-points) on 4 vCPUs (AMD EPYC).", "r²SCAN+SOC single point with band energies (4 atoms, 100 k-points, with a search for the band edges over many further k-points): 7 s on 16 vCPUs (AMD EPYC).", "Together these used 3.5 vCPU-minutes."]}}